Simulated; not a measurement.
{"title": "The residual resistivity of amorphous RhSi", "composition, at.%": {"Rh": 50.0, "Si": 50.0}, "the perfect crystal": "RhSi (MnP type), Pnma (62)", "series": ["The residual resistivity of amorphous Rh–Si", "The residual resistivity of RhSi (MnP type) as it loses its order", "The residual resistivity of amorphous silicides"], "method": "The Kubo–Greenwood formula, summed by our own script on the levels and velocities of plane-wave PAW DFT in VASP 6.6.1, in r²SCAN, PBEsol and LDA, all on structures that PBEsol relaxed at 400 eV on 2×2×2 k-points. Each method has one self-consistent run on each cell, on 8 other inequivalent k-points, at 400 eV, with a Gaussian smearing of 0.1 eV and the PBE PAW datasets Si and Rh. The runs have no spin, and no moments were tried. A periodic cell conducts perfectly by itself, so each one's conductivity, as a mean over directions, was summed with an added scattering rate η of 0.1 to 0.5 eV (a Lorentzian's half width), and fitted to 1/(ρ + aη) + cη. The result is the cells' mean ρ, and the extrapolation is our own. The atoms are at rest, so it leaves out phonons, as well as grain boundaries, surfaces, spin–orbit coupling and localisation beyond the cell.", "structures found by": "Three glasses of 140 atoms in a cube were quenched on the learned potential PET-MAD-XS, which has no spin, with every mass set to 40 u. Each random packing was held at 3200 K for 4 ps, cooled to 960 K at a fixed volume, in 20 ps, and then further at zero pressure. The learned potential PET-MAD relaxed its atoms, and PBEsol then relaxed those and its volume. That is a far faster quench than any real one, and a deposited film may be less dense, differently ordered, partly crystalline or of several phases.", "our tests": "We haven't tested the size of the glass's cell, or the speed of its quench.", "lab check": "This method missed its lab check on glasses. r²SCAN (or PBEsol, for one with moments) was off by a factor of 1.5 on average, where our limit for passing is 1.35, against the measured resistivities of 14 amorphous alloys of transition metals with Si, Al or N. It was too low for 12 of them, and sevenfold too low for the richest in Si. It also put two of Ti with Si in the wrong order, among three pairs that differ only in composition. All were of two elements, only one had N, and none had Cu, Ru, Rh, Ir, B, C, O or two transition metals.", "doubts": ["Some of these results are doubtful; see the notes after them."], "results": {"r²SCAN": {"the residual resistivity, in µΩ·cm": 328, "the same from each cell alone, µΩ·cm": [319, 386, 278], "the same from η of 0.2 to 0.6 eV, µΩ·cm": 317, "states at the Fermi level, per eV and atom": 0.3, "the perfect crystal's states there": 0.26, "energy over the perfect crystal, eV per atom": 0.231}, "PBEsol": {"the residual resistivity, in µΩ·cm": 312, "the same from each cell alone, µΩ·cm": [303, 365, 268], "the same from η of 0.2 to 0.6 eV, µΩ·cm": 302, "states at the Fermi level, per eV and atom": 0.33, "the perfect crystal's states there": 0.28, "energy over the perfect crystal, eV per atom": 0.222}, "LDA": {"the residual resistivity, in µΩ·cm": 309, "the same from each cell alone, µΩ·cm": [300, 361, 265], "the same from η of 0.2 to 0.6 eV, µΩ·cm": 299, "states at the Fermi level, per eV and atom": 0.33, "the perfect crystal's states there": 0.29, "energy over the perfect crystal, eV per atom": 0.226}}, "the methods' range, as % of their mean": 6, "each element's rough share of the states at the Fermi level within the atoms' spheres, in r²SCAN, %": {"Rh": 86, "Si": 14}, "the relaxed cells, in PBEsol": {"density, g/cm³": 7.83, "the perfect crystal's density, g/cm³": 8.05, "swelling over the perfect crystal with as many atoms, % by volume (unsure by 0.5 points or more)": 2.8, "shortest and typical distance from an atom of the first element to the nearest of the second, Å": {"Rh–Rh": [2.65, 2.8], "Rh–Si": [2.25, 2.35], "Si–Si": [2.36, 2.6]}}, "the first cell": {"vectors, Å": [[12.49, 0.0, 0.0], [0.0, 12.49, 0.0], [0.0, 0.0, 12.49]], "atoms, Å": [["Si", 3.3, 4.08, 5.46], ["Si", 8.47, 4.6, 7.17], ["Si", 0.59, 9.18, 8.77], ["Si", 6.15, 8.19, 10.74], ["Si", 1.91, 11.65, 10.39], ["Si", 4.25, 6.38, 1.41], ["Si", 4.74, 10.88, 0.16], ["Si", 9.64, 7.85, 11.94], ["Si", 1.74, 5.52, 2.76], ["Si", 0.62, 1.71, 2.48], ["Si", 11.31, 8.0, 2.62], ["Si", 8.26, 2.65, 3.2], ["Si", 10.78, 8.0, 6.57], ["Si", 1.72, 4.59, 11.67], ["Si", 12.38, 5.85, 10.22], ["Si", 10.1, 0.02, 9.16], ["Si", 8.58, 4.61, 9.76], ["Si", 8.03, 5.78, 12.45], ["Si", 7.21, 10.18, 11.86], ["Si", 11.27, 5.2, 6.51], ["Si", 9.94, 9.8, 9.67], ["Si", 11.12, 3.41, 1.84], ["Si", 2.63, 1.48, 5.58], ["Si", 12.33, 10.96, 4.55], ["Si", 6.26, 11.59, 3.86], ["Si", 3.23, 7.38, 3.98], ["Si", 8.97, 0.66, 6.57], ["Si", 10.15, 7.08, 9.09], ["Si", 6.0, 8.0, 2.47], ["Si", 3.54, 2.59, 2.35], ["Si", 6.07, 3.47, 7.35], ["Si", 6.09, 0.24, 10.09], ["Si", 8.74, 9.68, 5.92], ["Si", 8.37, 11.28, 1.43], ["Si", 6.35, 3.92, 12.41], ["Si", 11.66, 2.57, 8.51], ["Si", 3.29, 0.86, 9.09], ["Si", 5.2, 12.2, 7.65], ["Si", 0.78, 1.41, 11.59], ["Si", 1.28, 8.44, 2.01], ["Si", 1.55, 11.62, 1.92], ["Si", 3.96, 11.01, 2.95], ["Si", 8.44, 6.77, 6.2], ["Si", 6.71, 9.91, 8.17], ["Si", 2.8, 9.92, 5.95], ["Si", 3.25, 9.4, 9.37], ["Si", 4.99, 6.01, 5.48], ["Si", 11.13, 12.4, 0.96], ["Si", 4.19, 4.68, 10.17], ["Si", 8.79, 7.99, 3.3], ["Si", 2.5, 6.63, 8.12], ["Si", 12.03, 5.65, 0.6], ["Si", 12.36, 5.02, 4.37], ["Si", 6.33, 4.33, 4.05], ["Si", 2.23, 2.91, 8.01], ["Si", 8.57, 5.47, 3.18], ["Si", 10.03, 2.97, 11.74], ["Si", 6.98, 2.73, 9.89], ["Si", 10.16, 11.5, 3.57], ["Si", 7.04, 0.87, 2.02], ["Si", 4.34, 2.09, 12.44], ["Si", 11.28, 9.89, 12.25], ["Si", 11.75, 2.43, 4.75], ["Si", 8.48, 0.75, 10.97], ["Si", 1.5, 7.35, 6.1], ["Si", 6.27, 1.03, 5.58], ["Si", 6.62, 7.17, 8.27], ["Si", 12.35, 12.15, 7.38], ["Si", 0.95, 8.79, 12.18], ["Si", 3.7, 7.64, 11.77], ["Rh", 4.0, 0.13, 11.2], ["Rh", 9.0, 1.04, 0.77], ["Rh", 0.88, 1.07, 9.22], ["Rh", 1.91, 11.03, 8.16], ["Rh", 9.94, 6.48, 1.5], ["Rh", 1.51, 3.3, 4.1], ["Rh", 12.44, 6.95, 8.07], ["Rh", 12.24, 3.43, 10.79], ["Rh", 0.3, 9.37, 6.38], ["Rh", 8.29, 0.51, 4.15], ["Rh", 4.73, 2.45, 4.47], ["Rh", 1.54, 11.92, 5.66], ["Rh", 10.79, 1.29, 2.87], ["Rh", 8.83, 3.89, 1.19], ["Rh", 2.94, 9.91, 11.64], ["Rh", 7.31, 8.04, 0.36], ["Rh", 9.37, 11.14, 11.72], ["Rh", 1.93, 9.99, 3.63], ["Rh", 4.41, 12.04, 5.3], ["Rh", 4.47, 7.14, 9.4], ["Rh", 7.03, 1.22, 7.99], ["Rh", 11.63, 8.23, 10.55], ["Rh", 2.77, 2.63, 10.78], ["Rh", 8.02, 11.37, 9.39], ["Rh", 7.18, 11.43, 6.28], ["Rh", 9.58, 9.26, 1.33], ["Rh", 0.57, 11.45, 12.32], ["Rh", 4.76, 9.19, 4.24], ["Rh", 1.21, 4.9, 6.51], ["Rh", 11.0, 0.31, 5.43], ["Rh", 10.17, 10.96, 7.39], ["Rh", 3.83, 7.68, 6.52], ["Rh", 2.26, 1.17, 0.79], ["Rh", 1.91, 4.79, 9.35], ["Rh", 8.18, 10.21, 3.68], ["Rh", 11.07, 0.87, 11.21], ["Rh", 5.45, 10.38, 10.23], ["Rh", 8.1, 6.91, 10.35], ["Rh", 4.3, 1.85, 7.17], ["Rh", 4.04, 4.82, 7.45], ["Rh", 3.96, 4.91, 3.32], ["Rh", 9.4, 2.32, 9.46], ["Rh", 5.99, 2.96, 2.02], ["Rh", 1.8, 7.58, 10.27], ["Rh", 11.96, 10.35, 2.2], ["Rh", 6.35, 4.97, 9.1], ["Rh", 6.93, 6.69, 4.29], ["Rh", 11.97, 11.08, 9.7], ["Rh", 10.65, 4.79, 8.72], ["Rh", 0.9, 3.85, 1.32], ["Rh", 8.74, 8.53, 8.0], ["Rh", 6.57, 8.44, 6.31], ["Rh", 6.22, 10.26, 1.76], ["Rh", 5.53, 6.02, 11.72], ["Rh", 3.65, 4.26, 0.53], ["Rh", 1.85, 6.56, 0.53], ["Rh", 0.52, 1.99, 6.61], ["Rh", 2.66, 0.62, 3.38], ["Rh", 10.66, 9.28, 4.55], ["Rh", 10.37, 6.53, 4.6], ["Rh", 4.49, 10.05, 7.54], ["Rh", 10.32, 5.48, 11.39], ["Rh", 6.47, 5.67, 1.81], ["Rh", 6.55, 1.63, 12.03], ["Rh", 4.88, 0.28, 1.66], ["Rh", 10.13, 3.9, 3.89], ["Rh", 7.57, 2.94, 5.57], ["Rh", 0.68, 7.28, 3.97], ["Rh", 3.68, 8.66, 1.63], ["Rh", 10.18, 2.91, 6.68]]}, "notes_on_the_results": {"doubts": ["Above about 300 µΩ·cm, localisation and the functionals' too small gaps matter, so the true value may be far higher.", "A relaxation stopped early, with forces of up to 0.14 eV/Å and pressures of up to 0.2 GPa."]}, "run_times": ["melting and quenching, on the learned potential PET-MAD-XS, 3 runs (140 atoms): 720 to 750 s each on 4 vCPUs (Intel Xeon).", "relaxations with the learned potential PET-MAD, and not DFT, 4 runs (140 to 200 atoms): 21 to 37 s each on 4 vCPUs (Intel Xeon).", "PBEsol relaxation, in VASP, 9 runs (140 to 200 atoms): 231 to 2,043 s each on 32 vCPUs (AMD EPYC, Intel Xeon).", "r²SCAN single point with optical matrix elements, in VASP, 6 runs (140 to 200 atoms): 687 to 2,735 s each on 32 vCPUs (AMD EPYC, Intel Xeon).", "PBEsol single point with optical matrix elements, in VASP, 6 runs (140 to 200 atoms): 481 to 1,851 s each on 32 vCPUs (AMD EPYC, Intel Xeon).", "LDA single point with optical matrix elements, in VASP, 6 runs (140 to 200 atoms): 482 to 1,695 s each on 32 vCPUs (AMD EPYC, Intel Xeon)."]}